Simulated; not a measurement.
{"formula": "TiFe5", "space_group": "Cmmm", "property": "optical response and colour of a metal", "method": {"name": "r²SCAN", "program": "dft", "known_error": "In our tests on 21 metals, its reflectance near 633 nm missed the measured one by 4 percentage points in the median, but by 19 to 28 in copper, TiN and AuAl₂, and in an earlier test by 38 in VN."}, "notes": ["The spectrum is that of independent particles, without local fields or spin–orbit coupling. The free electrons' damping isn't calculated, but taken as 0.1 eV. The transitions between bands are smeared by 0.1 eV, and their lifetimes, which would smooth peaks and dips, are left out.", "A reflectance is a flat surface's at normal incidence, and the colour is that of its mirror reflection in daylight. They and ε are means over polarisations. The film is free-standing and has that mean ε, and the sunlight is AM1.5G. The sphere is far smaller than the wavelength, and a value for a range is a mean over photon energy. The dip is the lowest clear local minimum from 390 to 750 nm, and its place is only rough.", "These are the figures of the magnetic order that is given, and can change much with that order. The plasma energy and colour can be far off if the moments are false.", "The lowest plasmon is taken as the first energy at which ε₁ rises through zero with an ε₂ under 2, or under 5 if that zero is sharp. The strongest peak of energy loss can lie far higher. Over 8 eV ε₁ often grazes zero, so the plasmon can be many eV wide, and another zero could have counted. Its energy hasn't been tested against measurement.", "The remaining notes are on the crystal's structure and ground state.", "r²SCAN puts the magnetic metals Cr, Fe and Co too low in energy beside many of their compounds, so one that has been made can seem unstable, most of all where that element is among its competing phases.", "r²SCAN can give a metal moments that are too large, or that the real one lacks, and can choose the wrong order."], "structure": {"cell": {"a": 4.096, "b": 8.834, "c": 4.033}, "sites": [["Ti", "2a", 0, 0, 0], ["Fe", "2c", 0.5, 0, 0.5], ["Fe", "4i", 0, 0.3305, 0], ["Fe", "4j", 0, 0.1721, 0.5]], "relaxed_in": "r²SCAN", "starting_structure": "a calculated one from the Alexandria database"}, "values": {"unscreened_plasma_energy_of_free_electrons_eV": 4.64, "least_unscreened_plasma_energy_over_polarisations_eV": 4.09, "polarisation_of_plasmon_and_onset": "along a", "lowest_plasmon_eV": 9.33, "interband_onset_eV": null, "reflectance_percent": {"450 nm": 52, "550 nm": 54, "633 nm": 55, "650 nm": 56}, "permittivity_at_633_nm": {"ε1": 2.4, "ε2": 24}, "dip_in_reflectance": {"wavelength_nm": 410, "reflectance_percent": 50}, "interband_ε2": {"0.5 eV": 55, "0.75 eV": 34, "1 eV": 28, "1.25 eV": 27, "1.5 eV": 27, "2 eV": 23, "3 eV": 18, "5 eV": 6.9}, "colour_CIELAB": {"L*": 79, "a*": 0, "b*": 2, "C*": 2}, "sunlight_absorbed_by_an_opaque_piece_percent": 41, "daylight_through_a_10_nm_film_percent": 19, "width_of_hyperbolic_range_eV": 0.0, "absorption_of_a_small_sphere_in_water_um2_per_um3": {"400 to 700 nm": 12, "700 to 1350 nm": 5.0}, "mean_interband_ε2_from_800_to_2500_nm": 32}, "ground_state": {"method": "r²SCAN", "program": "dft", "energy_above_hull_meV_per_atom": 31, "magnetic_order": "ferrimagnetic"}, "notes_on_the_results": {"notes": ["The free electrons' plasma energy is 4.64 eV (5.2 along a, 4.1 along b and 4.6 along c). The plasmon is given for light polarised along a, where the crystal conducts best. That polarisation's ε₁ first rises through zero at 1.17 eV, but with an ε₂ of 23 that is too damped to count as a plasmon. The lowest zero that is sharp, or has little loss, is the plasmon at 9.33 eV. By axis, the lowest plasmons are: none under 8 eV (a zero at 1.17 eV is too damped) along a, none under 8 eV (a zero at 1.02 eV is too damped) along b and 7.37 eV (a zero at 1.25 eV is too damped) along c.", "For light polarised along a, the ε₂ of the transitions between bands is already over 1 at 0.3 eV, the lowest energy that is looked at, so no onset is given. A clear window, in which it stays under 1 just above the plasmon, is looked for only where the plasmon lies under 5 eV.", "At 633 nm, by axis, ε is 3.6 + 21i along a, 6.3 + 28i along b and −2.7 + 23i along c. Depending on the polarisation, it reflects 52% along a, 56% along b and 58% along c, a contrast of 6 points.", "The absorption of a small sphere of it in water has no strong, clear peak between 0.5 and 5 eV, but rises to 58 μm² per μm³ by 5 eV. The sphere's plasmon needs ε₁ near −3.5 and a small ε₂.", "From 1.47 eV to 2.30 eV, ε₁ is negative for one polarisation and positive for another, and that is the widest of several such stretches. But to count as hyperbolic it has to be larger in size than ε₂ in both, and no such range is 0.05 eV wide. Within that stretch it comes nearest at 1.84 eV, where ε is 3.3 + 22i along a, 7.4 + 28i along b and −3.2 + 25i along c."]}, "run_times": {"this_property": ["r²SCAN single point with independent-particle optics (6 atoms, 1,152 k-points, 576-point k-mesh for the optics, 108 bands, k·p interpolation between the k-points, spin-polarised): 3.3 min on 4 vCPUs (AMD EPYC)."]}}